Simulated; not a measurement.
{"formula": "Ag3ClF4", "space_group": "Cc", "property": "band gap", "method": {"name": "HSE06, without phonons or spin–orbit coupling", "program": "dft", "known_error": "We have no test on such magnets, and in our tests on 44 magnetic insulators of 3d metals HSE06 missed the measured gap by 0.7 eV on average."}, "notes": ["The least direct gap is taken within one spin.", "HSE06's band edges were sought on its k-mesh, at points where the ground state's bands lie at or near their edges, and where its own levels pointed to a narrower gap. So a place that symmetry doesn't fix is usually taken from those bands, and is only rough.", "Coordinates of k are in the reciprocal axes of the conventional cell.", "The remaining notes are on the crystal's structure and ground state.", "r²SCAN can choose the wrong magnetic order, or give one to a crystal that really has none."], "caution": "The crystal's structure or ground state is in some doubt; see the notes after the results.", "structure": {"cell": {"a": 13.103, "b": 5.802, "c": 7.656, "beta": 111.77}, "sites": [["Ag", "4a", 0, -0.0014, 0], ["Ag", "4a", 0.1017, 0.4919, 0.2313], ["Ag", "4a", 0.3032, -0.0013, 0.1272], ["Cl", "4a", 0.3047, 0.2649, 0.8788], ["F", "4a", 0.0962, 0.317, 0.4779], ["F", "4a", 0.1832, 0.2031, 0.1797], ["F", "4a", 0.4176, 0.2116, 0.5692], ["F", "4a", 0.5159, 0.2871, 0.2694]], "relaxed_in": "r²SCAN", "starting_structure": "a calculated one from the Alexandria database"}, "values": {"band_gap_eV": 0.75, "gap_type": "between opposite spins", "valence_top_at": "near k = (1, 0.2, 0)", "conduction_bottom_at": "near k = (0, 0.44, 0)", "least_direct_gap_eV": 0.87, "least_direct_gap_at": "near k = (0, 0.44, 0)", "sizes_of_the_largest_moments_within_atomic_spheres_μB": {"Ag": 0.54, "F": 0.15, "Cl": 0.15}}, "ground_state": {"method": "r²SCAN", "program": "dft", "energy_above_hull_meV_per_atom": 16, "band_gap_eV": 0.13, "magnetic_order": "ferrimagnetic"}, "notes_on_the_results": {"notes": ["The valence top is in the spin of the positive moments, and the conduction bottom in the other.", "The remaining notes are on the crystal's structure and ground state.", "The crystal's relaxation moved far from the starting structure."]}, "run_times": {"this_property": ["HSE06 single point with band energies, 4 runs (16 atoms, 30 k-points, spin-polarised): from 2.0 min (bands at 10 k-points) to 3.1 min (bands at 9 k-points) on 16 vCPUs, summing to 9.5 min.", "PBEsol+U single point, 2 runs (16 atoms, 12 k-points, spin-polarised): 16 to 17 s each on 4 vCPUs (Intel Xeon).", "PBEsol+U search for the lowest filling of the orbitals (16 atoms, 12 k-points, spin-polarised, light settings): 24 s on 4 vCPUs (Intel Xeon).", "Together these used 2.6 vCPU-hours."]}}